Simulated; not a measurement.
{"formula": "MoPd3", "space_group": "I4/mmm", "property": "Bader charges", "method": {"name": "r²SCAN, with Bader's analysis of the density", "program": "our DFT code", "known_error": "In our tests on over 100 crystals, our DFT code's and VASP's mean charges of an element differed by 0.01 e in the median, and by about 0.3 e at most, in perchlorates, where our DFT code's match a calculation with all the electrons."}, "notes": ["A Bader charge is not an oxidation state: in a salt it's usually smaller, and in an alloy it also counts how the atoms share the space.", "Our own script averages the atoms' charges, and gives any maximum of the density on a bond between two like atoms of a non-metal or metalloid to those atoms.", "Electrons between the atoms, as in an electride, count as an atom's unless the density has a maximum there."], "caution": "The crystal's structure or ground state is in some doubt; see the notes after the results.", "values": {"mean_charges_e": {"Mo": 1.03, "Pd": -0.34}, "mean_basin_volumes_Å3": {"Mo": 13.6, "Pd": 15.2}}, "structure": {"cell": {"a": 3.856, "c": 7.969}, "sites": [["Mo", "2a", 0, 0, 0], ["Pd", "2b", 0, 0, 0.5], ["Pd", "4d", 0, 0.5, 0.25]], "relaxed_in": "r²SCAN", "starting_structure": "a calculated one from the Alexandria database"}, "ground_state": {"method": "r²SCAN", "program": "our DFT code", "energy_above_hull_meV_per_atom": 55, "magnetic_order": "ferromagnetic"}, "notes_on_the_results": {"notes": ["The remaining notes are on the crystal's structure and ground state.", "Another structure of this formula, one built by analogy with a form of MoNi₃, in space group Pmmn, lies 15 meV per atom below the crystal.", "DFT often gives a metal weak moments that the real one lacks, so this one's may not be real."]}, "run_times": {"this_property": ["Our DFT code, r²SCAN single point with Bader charges (4 atoms, 3,456 k-points, spin-polarised): 1.9 min on 4 vCPUs (Intel Xeon)."]}}